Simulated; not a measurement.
{"formula": "Pt2InGa3", "space_group": "Pmc2_1", "property": "plasma frequency and Fermi velocity", "method": {"name": "r²SCAN", "program": "The DFT code and BoltzTraP2 26.3.1", "known_error": "In our tests on 28 metals, its plasma frequencies missed the measured ones by 13% in the median and were mostly too high, most of all in the magnets Fe and FeSn, at 1.7 and 2.6 times the measured."}, "notes": ["BoltzTraP2 interpolated the bands from 3142 irreducible k-points. The sums over the Fermi surface are at 300 K, without spin–orbit coupling. The plasma frequency is Drude's, unscreened. All electrons are taken to have one mean free path λ, which isn't calculated. Correlations that make electrons heavier are left out."], "structure": {"cell": {"a": 3.76, "b": 8.239, "c": 6.582}, "sites": [["Pt", "2a", 0, 0.0994, 0], ["Pt", "2b", 0.5, 0.39, 0.4797], ["In", "2a", 0, 0.4031, 0.7915], ["Ga", "2a", 0, 0.1913, 0.3804], ["Ga", "2b", 0.5, 0.09, 0.6837], ["Ga", "2b", 0.5, 0.3016, 0.1016]], "relaxed_in": "r²SCAN", "starting_structure": "a calculated one from the Alexandria database"}, "values": {"plasma_frequency_eV": 5.53, "rms_fermi_velocity_1e5_m_per_s": 7.66, "resistivity_times_mean_free_path_1e-16_ohm_m2": 13.3, "lowest_plasma_frequency_eV": 4.45, "highest_plasma_frequency_eV": 6.13, "resistivity_times_mean_free_path_along_best_axis_1e-16_ohm_m2": 11.2, "resistivity_times_mean_free_path_along_worst_axis_1e-16_ohm_m2": 18.8}, "ground_state": {"method": "r²SCAN", "program": "dft", "energy_above_hull_meV_per_atom": 103, "magnetic_order": "none"}, "notes_on_the_results": {"notes": ["The plasma frequency is 6.13 eV along c, 5.86 along a and 4.45 along b, with a root mean square of 5.53. On their own k-mesh, these sums have 0.34 states per eV and atom at the Fermi level.", "The resistivity times λ is 11.2 × 10⁻¹⁶ Ω m² along c, 12.1 along a and 18.8 along b, with a harmonic mean of 13.3."]}, "run_times": {"this_property": ["r²SCAN single point with band energies, 11 runs (12 atoms, 216 k-points): from 15 s (bands at 184 k-points) to 2.0 min (bands at 1,048 k-points) on 16 vCPUs, summing to 13 min.", "BoltzTraP2, band interpolation and Boltzmann transport, 5 runs (12 atoms): from 7 s (6 bands, 75 irreducible k-points) to 63 s (7 bands, 3,142 irreducible k-points) on 4 vCPUs (Intel Xeon), summing to 1.8 min.", "Together these used 3.6 vCPU-hours."]}}